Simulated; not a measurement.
{"subject": "A step of wet etching: the Si–O bond of Si(OH)₃–OGe(OH)₃, attacked in water by HF₂⁻, with 3 further water molecules", "context": "The cluster is a free molecule that stands for one site of SiGe's oxide, with no lattice to hold it. The etchant is met in buffered and dilute HF. Clusters and etchants are crossed systematically, so this needn't be a workable etch, and one step's rate isn't a film's etch rate.", "cluster_smiles": "[OH][Ge]([OH])([OH])[O:2][Si:1](O)(O)O", "etchant_smiles": "[F-:3].F", "numbered_atoms": "1 is the centre, 2 leaves it, and 3 or an atom like it attacks. Protons on N, O, S and halogens are free to move, so the names are of the starting forms.", "total_charge": -1, "method": {"search": "A learned potential (OrbMol-v2), with a correction for the solvent that we fitted to DFT, searched at random for the complexes, intermediates and saddles, with protons passing directly or by way of the other molecules. It kept only paths on which the named etchant breaks the named bond, though a water may bind the centre too, and which leave the cluster's other bonds whole. So an attack by another of the molecules, on another bond or on a capping group may be faster. Most of that search ran on a quicker network that we taught to copy the potential, which then refined the lowest. All structures are closed shells, so no path by way of radicals, or of the solid's own electrons and holes, was searched.", "structures_and_vibrations": "B3LYP-D4 in PySCF, in a C-PCM continuum of water with SMD's radii (but at least 2 Å for metals), then converged the lowest candidates, followed each saddle downhill to both its ends by relaxations in short steps, and gave the vibrations, by differences of its forces. Its basis is def2-SVP on H to F, and def2-TZVP on heavier atoms without the main groups' f functions, with diffuse functions on N, chalcogens and halogens. Every structure, vibration and energy here is from DFT or beyond. ", "energies": "Final energies are single points by PySCF, in the def2-TZVPD basis with density fitting, in SMD's continuum of water at 25 °C, with SMD18's radii for Br and I and at least 2 Å for each metal. Elements past Kr have def2's scalar-relativistic core potentials, and there is no other relativity, no spin–orbit coupling and no counterpoise correction. The second continuum is C-PCM, with 1.2 times the van der Waals radii (1.32 Å for H, and at least 2.4 Å for metals) and no surface tensions. The values in a vacuum are on the same structures. There most ions with two or more negative charges don't bind their last electrons, which only the basis holds in. CCSD(T) is a composite estimate of its basis limit in a vacuum, with ωB97M-V's solvation energy added: Hartree–Fock in quadruple zeta, MP2's correlation extrapolated from triple and quadruple zeta (both by PySCF), and Psi4's DLPNO-CCSD(T) less its local MP2 in triple zeta, with its normal cut-offs, but for a tight one on pairs and looser ones on triples. The bases are jun-cc-pV(n+d)Z for H, B to F and Al to Cl, cc-pwCVnZ for the d block, and aug-cc-pwCVnZ less its highest diffuse shell for the heavier p block, with core potentials from Cu on. The d block's outer cores and the heavier p block's d shells are correlated, and other cores are frozen. On 14 small reactions of ours, the local approximation was 0.014 eV (0.6% of their mean size) from canonical CCSD(T) on average, and at most 0.04 eV (3%), and bound every complex a little too weakly.", "charges_and_bond_orders": "Charges, Wiberg's bond orders (both in intrinsic atomic orbitals) and frontier levels are ωB97M-V's in SMD. Atoms are numbered by their lines in that point's own structure, and angles are in degrees.", "free_energies": "A free energy adds to each method's energy the zero-point and thermal terms of a rigid rotor and harmonic oscillator, with Grimme's free-rotor entropy for soft modes, at 1 mol/L. Each state is the lowest arrangement that was found for it, with no symmetry number or entropy of conformers, so values are for one bond. Changes of conformer and of hydrogen bonds, the moves of protons away from an intermediate's centre or within the reactants' and products' complexes, and a metal's uptake of water are all taken to be fast.", "barriers_and_rates": "The barrier is the largest rise in free energy along the path, from the separate reactants, their complex, or any intermediate that is reached before that rise's top. B3LYP-D4, with estimated thermal terms, judges which minima off the path are so reached. But where such a minimum seemed deep enough to raise the barrier, and its way in lay within about 30 kJ/mol of that top, ωB97M-V at 25 °C settles it for all methods. Every method's barrier is along the path that is lowest by ωB97M-V, which needn't be its own lowest. Rates are Eyring's, with no tunnelling or recrossing. The continuum is that of pure water at 25 °C at every temperature, which is a rough stand-in for a hot or concentrated bath, and its own entropy is counted in the energy. Bringing molecules together costs a gas's entropy here, so a barrier from the separate reactants probably grows too fast with temperature, by roughly 15 kJ/mol in 100 K, and these rates give no reliable activation energy."}, "known_errors": "These calculations missed their check against measurements, in every method. On 31 measured rates of molecules in water, ωB97M-V's barriers are 13 kJ/mol (17%) off on average, which is over a hundredfold in rate. It orders 49 of 53 clearly different pairs of molecules' rates rightly, but its differences are about as far off as the measured ones are large. Against 19 etch rates of Si, Ge and their compounds, each taken as one site's barrier, it's 27 kJ/mol (30%) off, and orders only 16 of 21 clear pairs rightly, so it doesn't predict selectivities. Its 22 activation energies are 30 kJ/mol (51%) too low on average. No molecule tested an oxidation, fluoride's attack on Si, or any bond of Si or Ge but Si–O, and nothing tested HfO₂, ZrO₂, a low-k film or any III–V compound but AlN. For Si–O bonds, ωB97M-V's barriers are 13 kJ/mol (19%) too high on average for four methylsiloxanes with H₃O⁺ and OH⁻, but 30 (30%) too low against six etch rates of silica. In our own tests, three new searches in place of the one, with an earlier and less thorough way of following them up, moved 102 barriers by 4 kJ/mol (6%) on average, 13 of them by over 10, and by at most 26. Converging and vibrating the structures again in a triple-zeta basis on every atom moved 21 smaller cases' barriers by 1.2 kJ/mol (1.4%) on average, and by at most 4. The forces leave out the grid's response. Adding it, on a finer grid, moved 34 structures' free energies by 0.3 kJ/mol on average (0.4% of a typical barrier), and by at most 3.", "separate_reactants": {"about": "The zero of every level is the cluster alone at 1 mol/L, and the etchant together with its waters at 1 mol/L, each in the continuum. The etchant's waters are arranged as in a further search, for forms with fewer hydrogen bonds, whose softer vibrations lower the free energy. ", "cluster": {"centre": "Si2", "centre's_charge": 1.96, "centre's_neighbours": [{"atoms": "Si2–O5", "group": "O(Ge), which leaves", "length_ang": 1.628, "bond_order": 0.73, "charge": -0.99, "hydrogen_bonds_accepted": 0}, {"atoms": "Si2–O1", "group": "OH", "length_ang": 1.63, "bond_order": 0.76, "charge": -0.91, "hydrogen_bonds_accepted": 0, "angle_from_the_leaving_atom": 112}, {"atoms": "Si2–O3", "group": "OH", "length_ang": 1.63, "bond_order": 0.76, "charge": -0.91, "hydrogen_bonds_accepted": 0, "angle_from_the_leaving_atom": 112}, {"atoms": "Si2–O4", "group": "OH", "length_ang": 1.644, "bond_order": 0.72, "charge": -0.9, "hydrogen_bonds_accepted": 1, "angle_from_the_leaving_atom": 104}], "highest_filled_eV": -11.468, "lowest_empty_eV": 0.37}, "etchant_with_its_waters": {"molecules": "HF₂⁻ + 3 H₂O", "highest_filled_eV": -11.33, "imaginary_modes_counted_as_real_per_cm": ["52i"]}}, "mechanism": "associative: the centre takes a new group, and the bond breaks afterwards", "lowest_path_found": [{"point": "the reactants' complex", "molecules": "GeSiH₆O₇ + 2 F⁻ + H₃O⁺ + 2 H₂O", "free_energy_at_25_C_kJ_per_mol": {"PBE0-D3(BJ)": 1.7, "r²SCAN-D4": -7.0, "LC-ωPBE-D3(BJ)": 15.1, "ωB97M-V in C-PCM": 10.0}, "energy_without_thermal_terms_by_ωB97M-V_kJ_per_mol": -72.2, "centre": "Si6", "centre's_charge": 1.93, "centre's_neighbours": [{"atoms": "Si6–O5", "group": "O(Ge), which leaves", "length_ang": 1.639, "bond_order": 0.71, "charge": -0.98, "hydrogen_bonds_accepted": 0}, {"atoms": "Si6–O7", "group": "OH", "length_ang": 1.631, "bond_order": 0.77, "charge": -0.95, "hydrogen_bonds_accepted": 0, "angle_from_the_leaving_atom": 107}, {"atoms": "Si6–O8", "group": "OH", "length_ang": 1.624, "bond_order": 0.78, "charge": -0.95, "hydrogen_bonds_accepted": 0, "angle_from_the_leaving_atom": 112}, {"atoms": "Si6–O9", "group": "OH", "length_ang": 1.64, "bond_order": 0.74, "charge": -0.92, "hydrogen_bonds_accepted": 0, "angle_from_the_leaving_atom": 111}]}, {"point": "saddle 1", "what": "Between the two ends of its descents, Si6–F10 forms and H21 moves from O14 to F11.", "unstable_mode_per_cm": "195i", "that_mode_mostly_changes": ["Si6–F10"], "free_energy_at_25_C_kJ_per_mol": {"ωB97M-V": 52.3, "PBE0-D3(BJ)": 49.8, "r²SCAN-D4": 37.5, "LC-ωPBE-D3(BJ)": 60.5, "ωB97M-V in C-PCM": 46.6}, "energy_without_thermal_terms_by_ωB97M-V_kJ_per_mol": -45.8, "centre": "Si6", "centre's_charge": 1.91, "centre's_neighbours": [{"atoms": "Si6–O5", "group": "O(Ge), which leaves", "length_ang": 1.641, "bond_order": 0.71, "charge": -0.98, "hydrogen_bonds_accepted": 0}, {"atoms": "Si6–O7", "group": "OH", "length_ang": 1.689, "bond_order": 0.64, "charge": -0.9, "hydrogen_bonds_accepted": 1, "angle_from_the_leaving_atom": 103}, {"atoms": "Si6–O8", "group": "OH", "length_ang": 1.648, "bond_order": 0.75, "charge": -0.91, "hydrogen_bonds_accepted": 0, "angle_from_the_leaving_atom": 114}, {"atoms": "Si6–O9", "group": "OH", "length_ang": 1.662, "bond_order": 0.7, "charge": -0.89, "hydrogen_bonds_accepted": 1, "angle_from_the_leaving_atom": 117}, {"atoms": "Si6–F10", "group": "F", "length_ang": 2.211, "bond_order": 0.22, "charge": -0.69, "hydrogen_bonds_accepted": 1, "angle_from_the_leaving_atom": 85}], "other_changing_bonds": [{"atoms": "F11–H21", "length_ang": 1.086, "bond_order": 0.47}, {"atoms": "O14–H21", "length_ang": 1.282, "bond_order": 0.36}]}, {"point": "intermediate 1", "what": "an adduct", "molecules": "GeSiH₆O₇F⁻ + HF + 3 H₂O", "free_energy_at_25_C_kJ_per_mol": {"ωB97M-V": 24.0, "PBE0-D3(BJ)": 25.0, "r²SCAN-D4": 13.3, "LC-ωPBE-D3(BJ)": 32.7, "ωB97M-V in C-PCM": 18.1}, "energy_without_thermal_terms_by_ωB97M-V_kJ_per_mol": -70.2, "centre": "Si6", "centre's_charge": 1.91, "centre's_neighbours": [{"atoms": "Si6–O5", "group": "O(Ge), which leaves", "length_ang": 1.658, "bond_order": 0.69, "charge": -0.99, "hydrogen_bonds_accepted": 0}, {"atoms": "Si6–O7", "group": "OH", "length_ang": 1.687, "bond_order": 0.67, "charge": -0.89, "hydrogen_bonds_accepted": 1, "angle_from_the_leaving_atom": 118}, {"atoms": "Si6–O8", "group": "OH", "length_ang": 1.67, "bond_order": 0.72, "charge": -0.92, "hydrogen_bonds_accepted": 0, "angle_from_the_leaving_atom": 121}, {"atoms": "Si6–O9", "group": "OH", "length_ang": 1.78, "bond_order": 0.5, "charge": -0.81, "hydrogen_bonds_accepted": 1, "angle_from_the_leaving_atom": 89}, {"atoms": "Si6–F10", "group": "F", "length_ang": 1.774, "bond_order": 0.45, "charge": -0.62, "hydrogen_bonds_accepted": 1, "angle_from_the_leaving_atom": 92}]}, {"point": "saddle 2", "what": "Between the two ends of its descents, H23 moves from O12 to O5.", "unstable_mode_per_cm": "524i", "that_mode_mostly_changes": ["O12–H23", "O5–H23"], "free_energy_at_25_C_kJ_per_mol": {"ωB97M-V": 40.4, "PBE0-D3(BJ)": 36.3, "r²SCAN-D4": 20.7, "LC-ωPBE-D3(BJ)": 46.6, "ωB97M-V in C-PCM": 34.8}, "energy_without_thermal_terms_by_ωB97M-V_kJ_per_mol": -59.2, "centre": "Si6", "centre's_charge": 1.92, "centre's_neighbours": [{"atoms": "Si6–O5", "group": "OH(Ge), which leaves", "length_ang": 1.824, "bond_order": 0.45, "charge": -0.86, "hydrogen_bonds_accepted": 0}, {"atoms": "Si6–O7", "group": "OH", "length_ang": 1.683, "bond_order": 0.67, "charge": -0.88, "hydrogen_bonds_accepted": 1, "angle_from_the_leaving_atom": 89}, {"atoms": "Si6–O8", "group": "OH", "length_ang": 1.677, "bond_order": 0.68, "charge": -0.89, "hydrogen_bonds_accepted": 1, "angle_from_the_leaving_atom": 88}, {"atoms": "Si6–O9", "group": "OH", "length_ang": 1.666, "bond_order": 0.71, "charge": -0.92, "hydrogen_bonds_accepted": 0, "angle_from_the_leaving_atom": 87}, {"atoms": "Si6–F10", "group": "F", "length_ang": 1.723, "bond_order": 0.5, "charge": -0.65, "hydrogen_bonds_accepted": 0, "angle_from_the_leaving_atom": 179}], "other_changing_bonds": [{"atoms": "O5–H23", "length_ang": 1.164, "bond_order": 0.46}, {"atoms": "O12–H23", "length_ang": 1.268, "bond_order": 0.37}]}, {"point": "intermediate 2", "what": "an adduct", "molecules": "GeSiH₇O₇F + F⁻ + 3 H₂O", "free_energy_at_25_C_kJ_per_mol": {"ωB97M-V": 35.4, "PBE0-D3(BJ)": 37.0, "r²SCAN-D4": 23.8, "LC-ωPBE-D3(BJ)": 45.8, "ωB97M-V in C-PCM": 29.2}, "energy_without_thermal_terms_by_ωB97M-V_kJ_per_mol": -63.3, "centre": "Si6", "centre's_charge": 1.93, "centre's_neighbours": [{"atoms": "Si6–O5", "group": "OH(Ge), which leaves", "length_ang": 2.017, "bond_order": 0.32, "charge": -0.82, "hydrogen_bonds_accepted": 0}, {"atoms": "Si6–O7", "group": "OH", "length_ang": 1.66, "bond_order": 0.72, "charge": -0.92, "hydrogen_bonds_accepted": 0, "angle_from_the_leaving_atom": 87}, {"atoms": "Si6–O8", "group": "OH", "length_ang": 1.639, "bond_order": 0.76, "charge": -0.94, "hydrogen_bonds_accepted": 0, "angle_from_the_leaving_atom": 90}, {"atoms": "Si6–O9", "group": "OH", "length_ang": 1.67, "bond_order": 0.68, "charge": -0.9, "hydrogen_bonds_accepted": 1, "angle_from_the_leaving_atom": 82}, {"atoms": "Si6–F10", "group": "F", "length_ang": 1.676, "bond_order": 0.53, "charge": -0.64, "hydrogen_bonds_accepted": 0, "angle_from_the_leaving_atom": 176}]}, {"point": "saddle 3", "what": "Between the two ends of its descents, Si6–O5 breaks.", "unstable_mode_per_cm": "110i", "that_mode_mostly_changes": ["O5–Si6"], "free_energy_at_25_C_kJ_per_mol": {"ωB97M-V": 38.3, "PBE0-D3(BJ)": 40.2, "r²SCAN-D4": 25.9, "LC-ωPBE-D3(BJ)": 48.5, "ωB97M-V in C-PCM": 34.1}, "energy_without_thermal_terms_by_ωB97M-V_kJ_per_mol": -59.7, "centre": "Si6", "centre's_charge": 1.94, "centre's_neighbours": [{"atoms": "Si6–O5", "group": "OH(Ge), which leaves", "length_ang": 2.189, "bond_order": 0.24, "charge": -0.83, "hydrogen_bonds_accepted": 0}, {"atoms": "Si6–O7", "group": "OH", "length_ang": 1.648, "bond_order": 0.74, "charge": -0.91, "hydrogen_bonds_accepted": 0, "angle_from_the_leaving_atom": 83}, {"atoms": "Si6–O8", "group": "OH", "length_ang": 1.662, "bond_order": 0.69, "charge": -0.88, "hydrogen_bonds_accepted": 1, "angle_from_the_leaving_atom": 81}, {"atoms": "Si6–O9", "group": "OH", "length_ang": 1.63, "bond_order": 0.78, "charge": -0.93, "hydrogen_bonds_accepted": 0, "angle_from_the_leaving_atom": 87}, {"atoms": "Si6–F10", "group": "F", "length_ang": 1.656, "bond_order": 0.55, "charge": -0.63, "hydrogen_bonds_accepted": 0, "angle_from_the_leaving_atom": 177}]}, {"point": "the products' complex", "molecules": "GeH₄O₄ + SiH₃O₃F + F⁻ + 3 H₂O", "free_energy_at_25_C_kJ_per_mol": {"ωB97M-V": 4.5, "PBE0-D3(BJ)": -7.2, "r²SCAN-D4": -15.1, "LC-ωPBE-D3(BJ)": 10.1, "ωB97M-V in C-PCM": -4.1}, "energy_without_thermal_terms_by_ωB97M-V_kJ_per_mol": -89.0, "centre": "Si6", "centre's_charge": 1.99, "centre's_neighbours": [{"atoms": "Si6–O5", "group": "OH(Ge), which leaves", "length_ang": 3.612, "bond_order": 0, "charge": -0.86, "hydrogen_bonds_accepted": 1}, {"atoms": "Si6–O7", "group": "OH", "length_ang": 1.622, "bond_order": 0.78, "charge": -0.94, "hydrogen_bonds_accepted": 0}, {"atoms": "Si6–O8", "group": "OH", "length_ang": 1.627, "bond_order": 0.76, "charge": -0.92, "hydrogen_bonds_accepted": 1}, {"atoms": "Si6–O9", "group": "OH", "length_ang": 1.619, "bond_order": 0.79, "charge": -0.94, "hydrogen_bonds_accepted": 0}, {"atoms": "Si6–F10", "group": "F", "length_ang": 1.611, "bond_order": 0.61, "charge": -0.59, "hydrogen_bonds_accepted": 0}]}], "barrier": {"at_25_C_kJ_per_mol": {"ωB97M-V": 52.3, "PBE0-D3(BJ)": 49.8, "r²SCAN-D4": 44.5, "LC-ωPBE-D3(BJ)": 60.5, "ωB97M-V in C-PCM": 46.6}, "range_over_the_methods_kJ_per_mol": 16.0, "that_range_as_percent_of_ωB97M-V's_barrier": 31, "by_ωB97M-V_it_runs": "from the separate reactants to saddle 1", "its_parts_by_ωB97M-V_kJ_per_mol": {"energy_in_a_vacuum": -141.7, "the_continuum": 95.9, "zero_point_energy": 22.1, "thermal_enthalpy": -14.1, "minus_T_times_entropy": 90.1}, "the_same_rise_by_the_structures'_B3LYP-D4_kJ_per_mol": 45.1}, "rates": [{"celsius": 25, "barrier_by_ωB97M-V_kJ_per_mol": 52.3, "log10_of_the_rate_per_second_with_1_mol_per_L_of_etchant": {"ωB97M-V": 3.6, "PBE0-D3(BJ)": 4.1, "r²SCAN-D4": 5.0, "LC-ωPBE-D3(BJ)": 2.2, "ωB97M-V in C-PCM": 4.6}, "log10_of_the_dilute_rate_constant_from_the_separate_reactants_by_ωB97M-V_L_per_mol_s": 3.6}, {"celsius": 80, "barrier_by_ωB97M-V_kJ_per_mol": 67.8, "log10_of_the_rate_per_second_with_1_mol_per_L_of_etchant": {"ωB97M-V": 2.8, "PBE0-D3(BJ)": 3.2, "r²SCAN-D4": 5.0, "LC-ωPBE-D3(BJ)": 1.6, "ωB97M-V in C-PCM": 3.7}}], "net_reaction": {"about": "That bond's reaction with the neutral reagent, between separate molecules in the continuum with no explicit water, each at 1 mol/L but for water, which is pure. Against eight measured equilibria, ωB97M-V's net reactions are 28 kJ/mol (109%) too favourable for the four in which HF replaces a borate's OH, and 6 (47%) off on average for the rest. Against the NBS tables (Wagman et al., J. Phys. Chem. Ref. Data 11, Suppl. 2, 1982), ωB97M-V in SMD hydrates a lone HF 14 kJ/mol (43%) too weakly, and a water 4 kJ/mol (16%) too strongly, which by itself makes the side with HF too high.", "smiles": "F + O[Si](O)(O)[O][Ge]([OH])([OH])[OH] >> O[Si](O)(O)F + [OH][Ge]([OH])([OH])[OH]", "free_energy_at_25_C_kJ_per_mol": {"ωB97M-V": -38.8, "PBE0-D3(BJ)": -37.1, "r²SCAN-D4": -41.7, "LC-ωPBE-D3(BJ)": -36.3, "CCSD(T)": -39.4, "ωB97M-V in C-PCM": -31.8}, "energy_without_thermal_terms_by_ωB97M-V_kJ_per_mol": -24.8}, "other_saddles_or_held_points": {"about": "These are the structures' own B3LYP-D4 energies, with no thermal terms, above the reactants' complex. None is on the paths above.", "list": [{"between": ["the reactants' complex", "an adduct"], "is_a_saddle": true, "energy_kJ_per_mol": 55.0, "changing_bonds_ang": ["Si–F 2.22", "O–H 1.35", "F–H 1.04"]}, {"between": ["the products' complex", "intermediate 1"], "is_a_saddle": true, "energy_kJ_per_mol": 57.5, "changing_bonds_ang": ["O–Si 2.04", "O–H 1.17", "F–H 1.18"]}]}, "starts_in_the_search": 10215, "series": ["Si(OH)₃ bound to a glass's dopant through O, in which what changes is the group that leaves", "Si(OH)₃–OGe(OH)₃ with each etchant"], "structures_ang": {"the separate cluster": ["O -1.145 -2.128 1.413", "Si -1.057 -1.070 0.176", "O -1.790 -1.889 -1.027", "O -1.764 0.378 0.505", "O 0.479 -0.674 -0.190", "Ge 1.446 0.813 -0.302", "O 2.186 0.956 -1.899", "O 0.400 2.188 0.100", "O 2.875 0.705 0.730", "H -0.761 -1.883 2.269", "H -1.854 -1.479 -1.903", "H -2.700 0.430 0.749", "H 1.532 1.091 -2.604", "H -0.502 1.864 0.307", "H 2.654 0.698 1.676"], "the reactants' complex": ["O -1.507 1.704 0.558", "Ge -1.496 -0.024 0.913", "O -3.040 -0.473 1.660", "O -0.101 -0.513 1.901", "O -1.453 -1.049 -0.518", "Si -1.087 -0.997 -2.116", "O -0.425 -2.436 -2.506", "O -0.170 0.293 -2.480", "O -2.431 -0.785 -3.032", "F 2.001 0.647 -1.168", "F 1.421 -3.240 -0.864", "O 1.066 2.523 0.327", "O 1.214 1.588 2.891", "O 1.961 -1.313 0.372", "H -0.589 2.067 0.433", "H -3.203 0.000 2.493", "H 0.337 0.264 2.359", "H 0.691 2.157 3.476", "H 0.693 0.432 -1.990", "H -3.106 -1.479 -3.017", "H 0.277 -2.794 -1.895", "H 1.487 1.848 -0.281", "H 1.309 3.396 -0.015", "H 1.236 2.060 2.022", "H 1.198 -1.098 0.976", "H 2.020 -0.517 -0.271", "H 1.698 -2.262 -0.228"], "saddle 1": ["O -0.955 3.082 0.267", "Ge -0.748 1.387 0.703", "O -1.944 0.427 -0.214", "O -0.978 1.305 2.450", "O 0.878 0.874 0.236", "Si 1.742 -0.499 -0.016", "O 2.008 -1.077 1.549", "O 3.304 -0.226 -0.464", "O 0.907 -1.847 -0.513", "F 1.451 -0.046 -2.160", "F -0.741 3.219 -2.449", "O -1.582 -2.148 0.616", "O -0.368 -1.282 3.007", "O -0.816 0.869 -2.724", "H -0.874 3.220 -0.706", "H -1.933 -0.527 0.059", "H -0.785 0.380 2.768", "H 2.582 -0.525 2.099", "H 3.357 0.100 -1.377", "H 0.715 -1.787 -1.463", "H -0.767 2.144 -2.605", "H -0.698 -2.225 0.184", "H -2.098 -2.914 0.323", "H 0.521 -1.274 2.582", "H -0.932 -1.708 2.329", "H -1.358 0.576 -1.954", "H 0.115 0.503 -2.528"], "intermediate 1": ["O -1.829 2.619 0.699", "Ge -1.434 0.901 0.637", "O -2.139 0.205 -0.842", "O -2.158 0.215 2.100", "O 0.305 0.596 0.721", "Si 1.530 0.294 -0.355", "O 1.341 -0.993 -1.430", "O 2.920 1.220 -0.378", "O 2.284 -0.785 0.843", "F 0.811 1.373 -1.566", "F 1.253 -2.077 2.525", "O -1.376 -2.390 1.913", "O -0.323 3.807 -1.243", "O -1.036 -2.332 -0.869", "H -1.343 3.127 -0.002", "H -1.862 -0.737 -0.949", "H -1.940 -0.756 2.132", "H 1.052 -0.708 -2.310", "H 2.890 1.949 -1.014", "H 3.125 -1.185 0.578", "H 1.708 -1.487 1.746", "H -1.313 -2.461 0.935", "H -0.438 -2.320 2.199", "H 0.144 2.970 -1.458", "H -0.823 4.029 -2.043", "H -1.224 -3.053 -1.489", "H -0.125 -2.019 -1.080"], "saddle 2": ["O 0.597 -0.926 -2.858", "Ge 0.507 -1.505 -1.198", "O 1.694 -2.794 -0.987", "O -1.098 -2.104 -0.757", "O 0.961 -0.125 -0.114", "Si 1.420 -0.135 1.651", "O -0.214 -0.160 2.051", "O 2.213 -1.589 1.387", "O 2.171 1.328 1.382", "F 1.869 -0.144 3.314", "F -1.042 1.040 -3.071", "O 0.004 1.944 -0.957", "O -1.995 1.498 0.818", "O -2.774 -0.072 -1.381", "H -0.052 -0.172 -3.016", "H 2.108 -2.633 -0.107", "H -1.786 -1.408 -0.963", "H -0.372 -0.181 3.007", "H 2.589 -1.989 2.185", "H 2.549 1.721 2.182", "H -0.409 1.667 -1.843", "H -0.764 2.037 -0.341", "H 0.545 0.885 -0.516", "H -2.460 2.059 1.455", "H -1.403 0.903 1.345", "H -2.653 0.501 -0.593", "H -2.204 0.352 -2.072"], "intermediate 2": ["O 0.224 -1.374 -2.387", "Ge 0.740 -1.465 -0.708", "O 2.326 -2.237 -0.715", "O -0.377 -2.355 0.336", "O 0.907 0.227 -0.064", "Si 1.839 0.815 1.625", "O 2.638 1.923 0.682", "O 0.393 1.198 2.295", "O 2.345 -0.776 1.634", "F 2.708 1.245 2.992", "F -2.018 -0.143 -2.474", "O -0.792 1.783 -1.308", "O -2.752 -1.149 -0.210", "O -2.056 1.194 1.119", "H -0.673 -0.922 -2.476", "H 2.769 -1.969 0.116", "H -1.300 -2.009 0.210", "H 2.438 1.889 -0.264", "H -0.460 1.090 1.806", "H 2.885 -1.020 2.400", "H -0.475 2.466 -1.918", "H -1.296 1.108 -1.856", "H 0.304 0.888 -0.540", "H -3.610 -1.598 -0.249", "H -2.569 -0.794 -1.129", "H -1.755 1.651 0.307", "H -2.386 0.333 0.776"], "saddle 3": ["O -1.458 -1.737 2.061", "Ge -0.992 -0.198 1.354", "O -0.568 0.860 2.703", "O -2.343 0.445 0.395", "O 0.449 -0.354 0.278", "Si 0.561 -0.794 -1.863", "O 2.051 -1.369 -1.460", "O -0.753 -1.738 -1.483", "O 0.339 0.800 -2.124", "F 0.683 -1.215 -3.460", "F 0.379 3.044 1.700", "O -0.716 -3.731 0.402", "O 2.247 1.457 0.904", "O -0.877 2.612 -0.498", "H -1.187 -2.518 1.506", "H -0.228 1.746 2.374", "H -2.041 1.289 -0.020", "H 2.271 -1.374 -0.518", "H -1.211 -2.111 -2.252", "H -0.038 1.409 -1.443", "H 1.166 0.316 0.525", "H -0.642 -3.089 -0.343", "H 0.191 -4.030 0.569", "H 1.606 2.163 1.209", "H 2.650 1.804 0.094", "H -1.140 3.426 -0.951", "H -0.397 2.886 0.340"], "the products' complex": ["O -1.364 1.208 2.044", "Ge -0.086 2.075 1.172", "O 0.244 3.583 2.055", "O -0.500 2.503 -0.487", "O 1.406 1.114 1.294", "Si 0.079 -2.245 1.220", "O 1.207 -1.438 2.061", "O -1.319 -1.415 1.244", "O 0.508 -2.712 -0.269", "F -0.110 -3.626 2.029", "F -1.225 0.584 -2.007", "O -2.780 -1.115 -0.879", "O 0.888 -0.817 -2.094", "O 2.757 0.816 -0.974", "H -1.387 0.251 1.795", "H -0.507 4.199 2.039", "H -0.796 1.726 -1.058", "H 1.318 -0.473 1.835", "H -1.905 -1.382 0.419", "H 0.660 -2.022 -0.977", "H 0.043 -0.265 -2.122", "H -2.821 -1.897 -1.451", "H -2.209 -0.452 -1.370", "H 1.035 -1.140 -2.995", "H 2.122 0.238 -1.469", "H 2.816 1.632 -1.494", "H 1.926 1.071 0.437"]}, "run_times": ["search by a learned potential (OrbMol-v2) plus a model of solvation (27 atoms): 772 s on 32 vCPUs (AMD EPYC).", "convergence of saddles, with the descents to their ends, by B3LYP-D4 in C-PCM water, in PySCF, 6 runs (27 atoms): 735 to 1,309 s each on 16 vCPUs (AMD EPYC, Intel Xeon).", "relaxation of the lowest candidates by B3LYP-D4 in C-PCM water, in PySCF, 6 runs (27 atoms): 42 to 516 s each on 16 vCPUs (AMD EPYC, Intel Xeon).", "vibrations by B3LYP-D4 in C-PCM water, in PySCF, 7 runs (27 atoms): 614 to 898 s each on 32 vCPUs (AMD EPYC, Intel Xeon).", "search by a learned potential (OrbMol-v2) plus a model of solvation, 2 runs (12 to 15 atoms): 124 to 333 s each on 16 vCPUs (AMD EPYC).", "relaxation of the lowest candidates by B3LYP-D4 in C-PCM water, in PySCF (15 atoms): 271 s on 8 vCPUs (AMD EPYC).", "vibrations by B3LYP-D4 in C-PCM water, in PySCF (15 atoms): 193 s on 16 vCPUs (AMD EPYC).", "relaxation of the lowest candidates by B3LYP-D4 in C-PCM water, in PySCF, 4 runs (2 to 12 atoms): 12 to 105 s each on 4 vCPUs (AMD EPYC, Intel Xeon).", "vibrations by B3LYP-D4 in C-PCM water, in PySCF, 4 runs (2 to 12 atoms): 7 to 189 s each on 4 vCPUs (AMD EPYC).", "search by a learned potential (OrbMol-v2) plus a model of solvation, 3 runs (2 to 9 atoms): 11 to 198 s each on 4 vCPUs (AMD EPYC, Intel Xeon).", "def2-TZVPD single points in PySCF, in four functionals in SMD water, and in ωB97M-V also in C-PCM and a vacuum, 7 runs (27 atoms): 710 to 933 s each on 8 vCPUs (AMD EPYC, Intel Xeon).", "def2-TZVPD single points in PySCF, in four functionals in SMD water, and in ωB97M-V also in C-PCM and a vacuum, 5 runs (2 to 15 atoms): 11 to 352 s each on 4 vCPUs (AMD EPYC, Intel Xeon)."]}